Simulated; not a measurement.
{"formula": "UFeGa5", "space_group": "P4/mmm", "property": "altermagnetism and spin splitting", "method": {"name": "r²SCAN", "program": "dft", "known_error": "Its classing of a given order agreed with a second analysis for all 137 antiferromagnets in our tests, so it is as sure as the calculated order and structure."}, "notes": ["The values leave out spin–orbit coupling.", "The remaining notes are on the crystal's structure and ground state.", "A partly filled 5f shell has several states in r²SCAN, and a calculation can end in one that is up to 0.1 eV per atom above the lowest, with another gap and another ranking of the magnetic orders. In our tests, r²SCAN's volumes for metals with moments on uranium ran from 4% too small to 7% too large.", "The moments on uranium are the spins alone, without the orbital moment, which opposes the spin and is usually as large or larger. The real moments on uranium, and their order, may be quite different, and in many such metals they vanish.", "DFT can miss strong correlation in the 5f bands of uranium, so the real states at the Fermi level may be quite different.", "r²SCAN can give a metal moments that are too large, or that the real one lacks, and can choose the wrong order."], "caution": "The crystal's structure or ground state is in some doubt; see the notes after the results.", "structure": {"cell": {"a": 4.249, "c": 6.833}, "sites": [["U", "1a", 0, 0, 0], ["Fe", "1b", 0, 0, 0.5], ["Ga", "1c", 0.5, 0.5, 0], ["Ga", "4i", 0, 0.5, 0.3086]], "relaxed_in": "r²SCAN", "starting_structure": "a calculated one from the Materials Project"}, "values": {"is_altermagnet": false, "largest_spin_moment_within_a_sphere_μB": 2.26}, "ground_state": {"method": "r²SCAN", "program": "dft", "energy_above_hull_meV_per_atom": 0, "magnetic_order": "antiferromagnetic", "kind_of_order_is_decided_in_this_method": false}, "notes_on_the_results": {"notes": ["In the calculated order, spins are parallel out to 3.42 Å, and opposed in all of the Fe–Fe pairs at 4.25 Å and in all of the U–U pairs at 4.25 Å. The real crystal's pattern can be another.", "It isn't an altermagnet, since a translation takes one spin's atoms to the other's, which makes the two spins' bands the same at every k-point. None of the orders that were searched is one.", "The remaining notes are on the crystal's structure and ground state.", "Its orders lie further apart than couplings of spins could put them, mostly by their fillings of the 5f orbitals, so the order is in doubt."]}}